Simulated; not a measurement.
{"formula": "Y2Cr3O12", "space_group": "Fddd", "property": "effective masses", "method": {"name": "r²SCAN without spin–orbit coupling or phonons, as the bare bands' conductivity masses, averaged over each edge's carriers at 300 K", "program": "The DFT code and BoltzTraP2 26.3.1", "known_error": "We have no test on bands as narrow as its holes', whose masses depend strongly on the functional, and whose real carriers often hop as small polarons, while in our tests the electrons' masses of 12 semiconductors were 8% off HSE06's."}, "notes": ["A carrier's mass is the harmonic mean over directions.", "The distance to the next band is the least at one k-point, among the states within 0.1 eV of the edge.", "The remaining notes are on the crystal's structure and ground state.", "The gap in r²SCAN is typically 20 to 30% too narrow, by our tests."], "caution": "The crystal's structure or ground state is in some doubt; see the notes after the results.", "structure": {"origin_choice": 2, "cell": {"a": 6.214, "b": 10.085, "c": 30.185}, "sites": [["Y", "16g", 0.125, 0.125, 0.2949], ["Cr", "8a", 0.125, 0.125, 0.125], ["Cr", "16g", 0.125, 0.125, 0.4607], ["O", "32h", 0.0246, 0.2808, 0.3434], ["O", "32h", 0.0349, 0.2867, 0.6807], ["O", "32h", 0.0451, 0.2837, 0.0092]], "relaxed_in": "r²SCAN", "starting_structure": "a calculated one from the Materials Project"}, "values": {"electron_mass_mₑ": 1.4, "electron_masses_by_direction_mₑ": {"along a": 1.3, "along b": 1.4, "along c": 1.6}, "electron_density_of_states_mass_mₑ": 1.3, "effective_density_of_conduction_states_at_300_K_per_cm3": 3.8e+19, "conduction_bottom_at": "Γ", "distance_to_the_next_conduction_band_eV": 0.01, "hole_mass_mₑ": 7.8, "hole_masses_by_direction_mₑ": {"along b": 4.5, "along a": 9.7, "along c": 17}, "hole_density_of_states_mass_mₑ": 7.3, "effective_density_of_valence_states_at_300_K_per_cm3": 4.9e+20, "valence_top_at": "Γ", "distance_to_the_next_valence_band_eV": 0.0}, "ground_state": {"method": "r²SCAN", "program": "dft", "energy_above_hull_meV_per_atom": 13, "magnetic_order": "none"}, "notes_on_the_results": {"notes": ["The remaining notes are on the crystal's structure and ground state.", "The crystal lies 13 meV per atom above another structure of this formula, one built by analogy with a form of Y₂Mo₃O₁₂, in space group Pba2."]}, "run_times": {"this_property": ["r²SCAN single point with band energies, 6 runs (34 atoms, 24 k-points): from 12 s (bands at 16 k-points) to 1.9 min (bands at 320 k-points) on 16 vCPUs (AMD EPYC), summing to 4.8 min.", "BoltzTraP2, band interpolation and Boltzmann transport (34 atoms, 11 bands, 232 irreducible k-points): 12 s on 4 vCPUs (AMD EPYC).", "Together these used 78 vCPU-minutes."]}}